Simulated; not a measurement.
{"formula": "Na3Ca2USe6", "space_group": "C2/m", "property": "magnetic ground state among collinear orders", "method": {"name": "r²SCAN+rVV10", "program": "dft", "known_error": "On compounds of Ce, Yb and the actinides in our tests, it told rightly whether a magnet has a net moment or is an antiferromagnet in 29 of 41, and gave moments to 30 of 43 that have no magnetic order. Its competing phases and elements may have used any of our builds. Put on one zero, their energies agreed within 0.13 meV per atom in nine of ten, but about one magnetic run in fifty ended in another state."}, "notes": ["The moments are spins alone, and a site's is that within a sphere whose radius is about 0.4 of its atom's shortest bond.", "A label such as Se1 counts that element's sites, in the structure's order.", "The values with spin–orbit coupling rest on a further run, with no atom moved and the spins started along c. All the others leave it out. A small change in an actinide's spin doesn't show that the coupling matters little.", "A partly filled 5f shell has several states in r²SCAN, and a calculation can end in one that is up to 0.1 eV per atom above the lowest, with another gap and another ranking of the magnetic orders.", "The moments on uranium are the spins alone, without the orbital moment, which opposes the spin and is usually as large or larger. The real moments on uranium, and their order, may be quite different, or they may vanish.", "r²SCAN puts the filled 5f levels of uranium too high and the empty ones too low, so the real gap may be much wider than r²SCAN's.", "With spin–orbit coupling a gap in r²SCAN+rVV10 is usually too narrow, so it needn't be nearer the real one than the gap without."], "caution": "Some of these results are doubtful; see the notes after them.", "structure": {"cell": {"a": 7.2, "b": 12.471, "c": 7.23, "beta": 109.48}, "sites": [["Na", "2a", 0, 0, 0], ["Na", "4g", 0, 0.3306, 0], ["Ca", "4h", 0, 0.1665, 0.5], ["U", "2d", 0, 0.5, 0.5], ["Se", "4i", 0.2629, 0, 0.7313], ["Se", "8j", 0.2358, 0.3421, 0.7342]], "relaxed_in": "r²SCAN+rVV10", "starting_structure": "a calculated one from the Alexandria database"}, "values": {"magnetic_order": "antiferromagnetic", "kind_of_order_is_decided_in_this_method": true, "net_moment_μB_per_formula_unit": 0.0, "site_moments_μB": {"U": [1.34, -1.34], "Se1": [0.05, -0.05], "Se2": [0.05, -0.05]}, "with_spin_orbit": {"sizes_of_spin_moments_μB": {"U": 1.22}}, "without_it_on_the_same_k_points": {"sizes_of_spin_moments_μB": {"U": 1.34}}, "list_of_orders": [{"order": "the ground state's order (spins opposed in 2/3 of the U–U pairs at 7.20 Å and none at 7.23 Å)", "energy_meV_per_magnetic_atom": -2.4}, {"order": "spins opposed in 2/3 of the U–U pairs at 7.20 Å and all at 7.23 Å", "energy_meV_per_magnetic_atom": -2.2}, {"order": "spins opposed in none of the U–U pairs at 7.20 Å and all at 7.23 Å", "energy_meV_per_magnetic_atom": -2.0}, {"order": "parallel spins", "energy_meV_per_magnetic_atom": 0}]}, "ground_state": {"method": "r²SCAN+rVV10", "program": "dft", "energy_above_hull_meV_per_atom": 0}, "notes_on_the_results": {"notes": ["By their coarse meshes of k-points, the list's energies can be several meV off.", "Spins are opposed in 2/3 of the U–U pairs at 7.20 Å and in none at 7.23 Å. The spins form alternating (110) layers, 6.0 Å apart. With its spins parallel, the net moment is 1.00 μB per formula unit, which counts the spin outside the spheres too.", "This is the lowest state found from seven collinear starts. The list's distances and energies, per U, are from rougher runs with fewer k-points, on the structure relaxed from parallel spins. With the full k-points, and relaxed only where that promised a gain, this state lies 2.2 meV per U below parallel spins. Relaxing this order promised next to no gain, so its structure is the one to which the parallel start relaxed. The list leaves out the state without moments, which lies at +686.", "The ground state's band edges weren't searched for again with spin–orbit coupling, so its gap with that may be too wide."]}}